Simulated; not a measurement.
{"formula": "Zr2RuPtBi2", "space_group": "I-42d", "property": "dielectric response", "method": {"name": "r²SCAN perturbation theory, at 0 K", "program": "dft", "known_error": "In our tests of r²SCAN on salts of Pb or Bi, without spin–orbit coupling, the static permittivity was typically 17% from the measured one and up to 68% (12 crystals), and the electronic permittivity was typically 26% too low where it was over 10 (6 crystals)."}, "notes": ["The indices and the reflectance, at normal incidence, hold well below the gap and above the vibrations, and the polarisability is by Clausius and Mossotti's relation.", "Tensors have x along a and y in the plane of a and b, and a Born tensor is that of the atom at its site's listed position, with a row for each direction of the field.", "The listed frequencies are harmonic, at Γ and transverse, with each degenerate set given once. Stability away from Γ wasn't calculated.", "The static permittivity is for a cell that keeps its shape, so it leaves out any part from a piezoelectric strain."], "caution": "Some of these results are doubtful; see the notes after them.", "values": {"static_permittivity": 27.1, "electronic_permittivity": 19.1, "ionic_permittivity": 7.98, "refractive_index": 4.37, "principal_refractive_indices": [4.368, 4.368, 4.368], "birefringence": 0.0, "reflectance_below_the_gap": 0.394, "electronic_polarisability_Å3_per_formula_unit": 27.5, "static_permittivity_tensor": [[26.7, 0, 0], [0, 26.7, 0], [0, 0, 27.7]], "electronic_permittivity_tensor": [[19.1, 0, 0], [0, 19.1, 0], [0, 0, 19.1]], "born_charges_e": [{"site": "Zr", "mean": 3.0, "tensor": [[2.93, 0, 0], [0, 3.07, 0.49], [0, 0.69, 3.0]]}, {"site": "Ru", "mean": -6.54, "tensor": [[-6.6, 0.46, 0], [-0.46, -6.6, 0], [0, 0, -6.42]]}, {"site": "Pt", "mean": -3.44, "tensor": [[-3.41, -0.21, 0], [0.21, -3.41, 0], [0, 0, -3.5]]}, {"site": "Bi", "mean": 1.99, "tensor": [[2.06, 0, 0], [0, 1.95, 0.01], [0, 0.1, 1.96]]}], "infrared_active_frequencies_cm-1": [78, 79, 100, 120, 123, 137, 159, 160, 166, 181, 189, 190, 193, 203], "permittivity_that_each_adds": [0.01, 0.31, 0.0, 0.01, 0.33, 0.56, 0.02, 0.35, 0.88, 0.08, 0.64, 1.58, 0.05, 3.17], "other_optical_frequencies_cm-1": [81, 87, 90, 95, 119, 183, 199, 200, 203, 204], "highest_polar_longitudinal_frequency_cm-1": 230}, "structure": {"cell": {"a": 6.461, "c": 12.878}, "sites": [["Zr", "8d", 0.2462, 0.25, 0.125], ["Ru", "4a", 0, 0, 0], ["Pt", "4b", 0, 0, 0.5], ["Bi", "8d", 0.7591, 0.25, 0.125]], "relaxed_in": "r²SCAN", "starting_structure": "a calculated one from the Open Quantum Materials Database"}, "ground_state": {"method": "r²SCAN", "program": "dft", "energy_above_hull_meV_per_atom": 0, "magnetic_order": "none"}, "notes_on_the_results": {"notes": ["The k-mesh may be coarse for the vibrations. It wasn't refined further, since a small error in their forces would change the static permittivity by under 4%.", "The least direct gap is only 0.88 eV in r²SCAN, whose gaps are usually too narrow, and spin–orbit coupling is left out, so the electronic permittivity and the figures that follow from it may be far off.", "Of the 7.98 that the ions add to the mean permittivity, 3.17 comes from the vibration at 203 cm⁻¹ (kinetic energy 65% Ru and 29% Zr), 1.58 from that at 190 cm⁻¹ (58% Zr and 32% Ru) and 0.88 from that at 166 cm⁻¹ (83% Zr). The lowest vibration that adds 0.1 or more is at 79 cm⁻¹ (67% Bi, 13% Pt and 12% Ru), and adds 0.31. The polar vibrations' mean frequency, weighted by what each adds and taken over inverse squares, is 166 cm⁻¹.", "The lowest optical vibration's kinetic energy is 63% Bi and 24% Pt, and the highest one's 80% Zr and 20% Bi.", "The remaining notes are on the crystal's structure and ground state.", "Spin–orbit coupling narrows the gap in r²SCAN little, if at all. In our tests on such compounds of Pb, Bi or Po, that gap was typically 20 to 30% narrower than HSE06's, which may itself be too wide."]}, "run_times": {"this_property": ["r²SCAN DFPT Γ-point phonons, permittivity and Born charges with their ground state (12 atoms, 5×5×5 k-mesh, further k-points of its own for the field's response): 1.9 min on 16 vCPUs (AMD EPYC)."]}}